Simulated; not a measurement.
{"formula": "CoPt2Te6", "space_group": "P-31m", "property": "relaxed structure and formation energy", "method": {"name": "r²SCAN+rVV10", "program": "our DFT code", "known_error": "On layered crystals in our tests, it missed measured formation enthalpies by 0.08 eV per atom and volumes by 1.9% on average. Its competing phases and elements may have used one too. Put on one zero, their energies agreed within 0.13 meV per atom in nine of ten, but about one magnetic run in fifty ended in another state."}, "notes": ["A learned potential took the relaxation's first steps, and DFT finished it. No distortion of lower symmetry was looked for, except any that an order of spins or orbitals brings, so the crystal may be unstable against one.", "The values with spin–orbit coupling rest on a further run, with no atom moved. All the others leave it out. In our tests on six compounds, our DFT code and VASP differed by 0.01 eV per atom on average in the coupling's effect on the formation energy.", "The hull is built from a list of measured and predicted phases of these elements, in the same method. Most of those were relaxed by a learned potential and then loosely by DFT, which in a few left the potential's cell as it was.", "In our tests the cohesive energies of 22 transition metals missed by 0.4 eV per atom on average, and a compound carries its elements' errors in proportion.", "The states at the Fermi level are averaged over about 0.1 eV.", "The formation energy is relative to ferromagnetic fcc Co (lower in r²SCAN+rVV10 than its usual form), fcc Pt and trigonal Te.", "Our list of phases has no other structure of this formula, so none was compared."], "structure": {"cell": {"a": 6.863, "c": 5.328}, "sites": [["Co", "1a", 0, 0, 0], ["Pt", "2c", "1/3", "2/3", 0], ["Te", "6k", 0.3194, 0, 0.2497]], "relaxed_in": "r²SCAN+rVV10", "before_relaxation": {"source": "a guess, made by putting other elements into another crystal's structure, and relaxing or resizing it with learned potentials", "space_group": "P-31m", "cell": {"a": 6.889, "c": 5.435}, "sites": [["Co", "1a", 0, 0, 0], ["Pt", "2c", "1/3", "2/3", 0], ["Te", "6k", 0.318, 0, 0.2432]]}}, "values": {"formation_energy_eV_per_atom": -0.358, "energy_above_hull_meV_per_atom": 0, "cohesive_energy_eV_per_atom": 3.94, "band_gap_eV": 0.0, "states_at_fermi_level_per_eV_per_atom": 0.19, "unenhanced_sommerfeld_coefficient_mJ_per_K2_per_mol_of_atoms": 0.44, "density_g_per_cm3": 9.28, "volume_Å3_per_atom": 24.15, "magnetic_order": "none", "formation_energy_with_spin_orbit_eV_per_atom": -0.341, "band_gap_with_spin_orbit_eV": 0.0, "states_at_fermi_level_with_spin_orbit_per_eV_per_atom": 0.21, "dimensions_of_bonding": 2, "is_polar": false, "nearest_neighbours_Å": {"Co–Te": 2.56, "Pt–Te": 2.69}, "neighbours": {"Co": "6 Te at 2.56 Å [CoTe₆ octahedron, angles 84 to 96°]", "Pt": "6 Te at 2.69 Å [PtTe₆ octahedron, angles 80 to 98°]", "Te": "1 Co at 2.56 Å and 2 Pt at 2.69 Å"}, "shortest_distances_of_other_pairs_Å": {"Co–Pt": 3.96, "Pt–Pt": 3.96}, "lowest_mixture_of_other_formulas": [{"formula": "CoPt3Te8", "space_group": "C2/m", "share_of_atoms": 0.889, "formation_energy_eV_per_atom": -0.374, "structure_is_by_analogy": true}, {"formula": "CoTe2", "space_group": "Pnnm", "share_of_atoms": 0.111, "formation_energy_eV_per_atom": -0.192, "structure_is_from": "the Materials Project"}], "energy_above_that_mixture_meV_per_atom": -4}, "notes_on_the_results": {"notes": ["Through its 6 Te, Co shares edges with 6 Pt. Through its 6 Te, Pt shares edges with 3 Co and 3 Pt.", "The strongest bonds, judged by their lengths, form layers, and the shortest contact between those is Te–Te at 3.45 Å.", "The relaxed crystal is itself among the listed phases, one built by analogy with a form of PdPt₂Te₆.", "No lower state came from starting with parallel or opposed spins."]}, "run_times": {"relaxation_and_ground_state": ["The learned potential PET-OMat, first guess at the structure, which DFT may not use (9 atoms): 11 s on 4 vCPUs (AMD EPYC).", "Our DFT code, r²SCAN+rVV10 single point, 9 runs (9 atoms): from 9 s (200 k-points, light settings) to 26 s (192 k-points, spin-polarised, light settings) on 4 vCPUs (AMD EPYC), summing to 2.4 min.", "Our DFT code, r²SCAN+rVV10 single point, 7 runs (spin-polarised, light settings): from 9 s (9 atoms, 200 k-points) to 38 s (18 atoms, 96 k-points) on 16 vCPUs (AMD EPYC), summing to 2.8 min.", "Our DFT code, r²SCAN+rVV10 relaxation, 2 runs (9 atoms): 12 s (252 k-points, 6 steps) and 14 s (490 k-points, 4 steps) on 16 vCPUs (AMD EPYC).", "Our DFT code, r²SCAN+rVV10 single point with band energies (9 atoms, 288 k-points, bands at 157 k-points): 12 s on 16 vCPUs (AMD EPYC).", "Our DFT code, r²SCAN+rVV10 single point with density of states (9 atoms, 96 k-points, 768-point k-mesh for the density of states): 8 s on 16 vCPUs (AMD EPYC).", "Our DFT code, r²SCAN+rVV10+SOC single point with density of states (9 atoms, 96 k-points, 768-point k-mesh for the density of states): 20 s on 16 vCPUs (AMD EPYC).", "Together these used 72 vCPU-minutes."]}}